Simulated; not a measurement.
{"formula": "K2BeVSe4", "space_group": "Fddd", "property": "magnetic ground state among collinear orders", "method": {"name": "r²SCAN+rVV10", "program": "dft", "known_error": "On metals of V to Ni other than oxides and halides in our tests, it told rightly whether a magnet has a net moment or is an antiferromagnet in 82 of 96, made strong magnets' net moments 14% too large on average, and gave moments to 13 of 22 that have no magnetic order. Its competing phases and elements may have used any of our builds. Put on one zero, their energies agreed within 0.13 meV per atom in nine of ten, but about one magnetic run in fifty ended in another state."}, "notes": ["The moments are spins alone, and a site's is that within a sphere whose radius is about 0.4 of its atom's shortest bond.", "The polarisation is averaged over about 0.1 eV.", "Without a U, r²SCAN+rVV10 can turn an insulating sulfide or selenide with moments into a metal, as r²SCAN did GaV₄S₈ in our tests, though most such metals had no gap in HSE06 either.", "r²SCAN+rVV10 can give a metal moments that are too large, or that the real one lacks, and can choose the wrong order."], "caution": "Some of these results are doubtful; see the notes after them.", "structure": {"origin_choice": 2, "cell": {"a": 5.594, "b": 13.135, "c": 23.367}, "sites": [["K", "16g", 0.125, 0.125, 0.305], ["Be", "8a", 0.125, 0.125, 0.125], ["V", "8b", 0.125, 0.125, 0.625], ["Se", "32h", 0.1134, 0.2773, 0.4297]], "relaxed_in": "r²SCAN+rVV10", "starting_structure": "a calculated one from the Alexandria database"}, "values": {"magnetic_order": "ferromagnetic", "kind_of_order_is_decided_in_this_method": false, "net_moment_μB_per_formula_unit": 1.0, "magnetisation_T": 0.054, "site_moments_μB": {"V": 1.08, "Se": -0.04}, "spin_polarisation_at_fermi_level_percent": 100, "whole_band_gap_of_the_insulating_spin_eV": 2.28, "list_of_orders": [{"order": "parallel spins", "energy_meV_per_magnetic_atom": 0}, {"order": "spins opposed in none of the V–V pairs at 5.59 Å, half at 6.85 Å and none at 7.14 Å", "energy_meV_per_magnetic_atom": 3.3}, {"order": "spins opposed in none of the V–V pairs at 5.59 Å, half at 6.85 Å and all at 7.14 Å", "energy_meV_per_magnetic_atom": 5.2}, {"order": "spins opposed in none of the V–V pairs at 5.59 Å, all at 6.85 Å and none at 7.14 Å", "energy_meV_per_magnetic_atom": 6.4}, {"order": "spins opposed in all of the V–V pairs at 5.59 Å, 1/4 at 6.85 Å and half at 7.14 Å", "energy_meV_per_magnetic_atom": 44}]}, "ground_state": {"method": "r²SCAN+rVV10", "program": "dft", "energy_above_hull_meV_per_atom": 54}, "notes_on_the_results": {"notes": ["By their coarse meshes of k-points, the list's energies can be several meV off.", "The magnetic order is undecided, since the lowest states are too close to rank with confidence. One of them has opposed spins and no net moment, and the values are for another.", "This is the lowest state found from seven collinear starts. The list's distances and energies, per V, are from rougher runs with fewer k-points, on the structure relaxed from parallel spins. With the full k-points, and relaxed only where that promised a gain, the best other state lies 3.3 meV per V higher. The list leaves out further states, from +45 up.", "It is a half-metal, with its gap in the minority spin."]}}